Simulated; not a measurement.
{"formula": "Ni2PdTe6", "space_group": "P-31m", "property": "relaxed structure and formation energy", "method": {"name": "r²SCAN+rVV10", "program": "dft", "known_error": "On layered crystals in our tests, it missed measured formation enthalpies by 0.08 eV per atom and volumes by 1.9% on average. Its competing phases and elements may have used any of our builds. Put on one zero, their energies agreed within 0.13 meV per atom in nine of ten, but about one magnetic run in fifty ended in another state."}, "notes": ["A learned potential took the relaxation's first steps, and DFT finished it. No distortion of lower symmetry was looked for, except any that an order of spins or orbitals brings, so the crystal may be unstable against one.", "The values with spin–orbit coupling rest on a further run, with no atom moved. All the others leave it out.", "The hull is built from a list of measured and predicted phases of these elements, in the same method. Most of those were relaxed by a learned potential and then loosely by DFT, which in a few left the potential's cell as it was.", "In our tests the cohesive energies of 22 transition metals missed by 0.4 eV per atom on average, and a compound carries its elements' errors in proportion.", "The states at the Fermi level are averaged over about 0.1 eV.", "Our list of phases has no other structure of this formula, so none was compared.", "This is the lowest state found from eight collinear starts."], "values": {"formation_energy_eV_per_atom": -0.275, "energy_above_hull_meV_per_atom": 4, "cohesive_energy_eV_per_atom": 3.53, "band_gap_eV": 0.0, "states_at_fermi_level_per_eV_per_atom": 0.46, "unenhanced_sommerfeld_coefficient_mJ_per_K2_per_mol_of_atoms": 1.09, "density_g_per_cm3": 7.84, "volume_Å3_per_atom": 23.29, "magnetic_order": "none", "formation_energy_with_spin_orbit_eV_per_atom": -0.273, "band_gap_with_spin_orbit_eV": 0.0, "states_at_fermi_level_with_spin_orbit_per_eV_per_atom": 0.46, "dimensions_of_bonding": 2, "is_polar": false, "nearest_neighbours_Å": {"Ni–Te": 2.59, "Pd–Te": 2.7}, "neighbours": {"Ni": "6 Te at 2.59 Å [NiTe₆ octahedron, angles 81 to 96°]", "Pd": "6 Te at 2.70 Å [PdTe₆ octahedron, angles 82 to 98°]", "Te": "2 Ni at 2.59 Å and 1 Pd at 2.70 Å"}, "shortest_distances_of_other_pairs_Å": {"Ni–Ni": 3.92, "Ni–Pd": 3.92}, "lowest_mixture_of_other_formulas": [{"formula": "NiTe2", "space_group": "P-3m1", "share_of_atoms": 0.667, "formation_energy_eV_per_atom": -0.245, "structure_is_from": "the Materials Project"}, {"formula": "PdTe2", "space_group": "P-3m1", "share_of_atoms": 0.333, "formation_energy_eV_per_atom": -0.349, "structure_is_from": "the Materials Project"}], "energy_above_that_mixture_meV_per_atom": 4}, "structure": {"cell": {"a": 6.795, "c": 5.241}, "sites": [["Ni", "2c", "1/3", "2/3", 0], ["Pd", "1a", 0, 0, 0], ["Te", "6k", 0.3462, 0, 0.2519]], "relaxed_in": "r²SCAN+rVV10", "before_relaxation": {"source": "a calculated one from the Alexandria database", "space_group": "P-31m", "cell": {"a": 6.863, "c": 5.273}, "sites": [["Ni", "2c", "1/3", "2/3", 0], ["Pd", "1a", 0, 0, 0], ["Te", "6k", 0.3464, 0, 0.252]]}}, "notes_on_the_results": {"notes": ["Through its 6 Te, Ni shares edges with 3 Ni and 3 Pd. Through its 6 Te, Pd shares edges with 6 Ni.", "The strongest bonds, judged by their lengths, form layers, and the shortest contact between those is Te–Te at 3.34 Å.", "The formation energy is relative to ferromagnetic fcc Ni, fcc Pd (ferromagnetic in r²SCAN+rVV10, unlike the real metal; the moments lower that metal by about 10 meV per Pd atom) and trigonal Te.", "The relaxed crystal is itself among the listed phases, one from Alexandria."]}, "run_times": {"relaxation_and_ground_state": ["The learned potential PET-OMat, first guess at the structure, which DFT may not use (9 atoms): 8 s on 4 vCPUs (Intel Xeon).", "r²SCAN+rVV10 single point, 7 runs (9 atoms): from 9 s (162 k-points, light settings) to 34 s (162 k-points, spin-polarised, light settings) on 4 vCPUs (AMD EPYC), summing to 2.3 min.", "r²SCAN+rVV10 single point, 4 runs (18 atoms, spin-polarised, light settings): from 15 s (81 k-points) to 24 s (96 k-points) on 16 vCPUs (AMD EPYC), summing to 75 s.", "r²SCAN+rVV10 relaxation, 6 runs (9 atoms): from 13 s (640 k-points, 5 steps) to 26 s (640 k-points, spin-polarised, 3 steps) on 16 vCPUs (AMD EPYC), summing to 2.0 min.", "r²SCAN+rVV10 single point with band energies (9 atoms, 288 k-points, bands at 157 k-points): 12 s on 16 vCPUs (AMD EPYC).", "r²SCAN+rVV10 single point with density of states (9 atoms, 96 k-points, 768-point k-mesh for the density of states): 9 s on 16 vCPUs (AMD EPYC).", "r²SCAN+rVV10+SOC single point with density of states (9 atoms, 96 k-points, 768-point k-mesh for the density of states): 21 s on 16 vCPUs (AMD EPYC).", "Together these used 73 vCPU-minutes."]}}